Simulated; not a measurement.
{"formula": "LiCuV4O12", "space_group": "C2", "property": "band gap", "method": {"name": "HSE06, without phonons or spin–orbit coupling", "program": "dft", "known_error": "In our tests on nine magnetic oxides of copper, HSE06's gap was always wider than the measured one, by 1.4 eV on average."}, "notes": ["The least direct gap is taken within one spin.", "Coordinates of k are in the reciprocal axes of the conventional cell.", "The remaining notes are on the crystal's structure and ground state.", "r²SCAN can choose the wrong magnetic order, or give one to a crystal that really has none."], "caution": "The crystal's structure or ground state is in some doubt; see the notes after the results.", "values": {"band_gap_eV": 2.08, "gap_type": "indirect", "valence_top_at": "Γ", "conduction_bottom_at": "zone-boundary point k = (1, 0, 0)", "least_direct_gap_eV": 2.25, "least_direct_gap_at": "Γ"}, "structure": {"cell": {"a": 9.827, "b": 8.709, "c": 5.803, "beta": 110.37}, "sites": [["Li", "2a", 0, -0.0001, 0], ["Cu", "2b", 0, 0.1694, 0.5], ["V", "4c", 0.2016, 0.4981, 0.4893], ["V", "4c", 0.2107, 0.6807, 1.0049], ["O", "4c", 0.1072, 0.167, 0.8565], ["O", "4c", 0.1171, 0.0017, 0.428], ["O", "4c", 0.133, 0.5818, 0.1972], ["O", "4c", 0.1418, 0.3174, 0.4686], ["O", "4c", 0.1481, 0.605, 0.6998], ["O", "4c", 0.16, 0.8578, 0.9965]], "relaxed_in": "r²SCAN", "starting_structure": "a calculated one from the Materials Project"}, "ground_state": {"method": "r²SCAN", "program": "dft", "energy_above_hull_meV_per_atom": 47, "band_gap_eV": 0.92, "magnetic_order": "ferromagnetic", "kind_of_order_is_decided_in_this_method": false}, "notes_on_the_results": {"notes": ["Both edges belong to the minority spin.", "The remaining notes are on the crystal's structure and ground state.", "Learned potentials relaxed some other structures of this formula and put them higher, and DFT didn't calculate them, so one may still be lower.", "The magnetic order is undecided, since the lowest states are too close to rank with confidence.", "The gap depends on the order: in r²SCAN and on the same k-points, another state, with opposed spins and no net moment, has a gap that is 0.10 eV wider."]}, "run_times": {"this_property": ["HSE06 single point with band energies (18 atoms, 36 k-points, bands at 6 k-points, spin-polarised): 2.1 min on 16 vCPUs (Intel Xeon)."]}}